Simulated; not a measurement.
{"formula": "BaPd(IO3)4", "space_group": "P1", "property": "the gap and the moments in a hybrid functional", "method": {"name": "a hybrid functional, starting from the crystal as relaxed in r²SCAN", "program": "dft", "settings": {"hybrid": "r2SCAN0"}, "run_in": "r²SCAN0", "as_run": ["The DFT code calculated the crystal as relaxed in r²SCAN, with no atom moved, in r²SCAN0, which has 25% exact exchange at every range, with the rest of exchange and correlation from r²SCAN."], "in_general": "Bands and any moments are made self-consistent in the hybrid from the ground state's magnetic order, with atoms held and without spin–orbit coupling. The less a crystal screens, the more exact exchange it needs. In our tests against 125 nonmagnetic solids' measured gaps, HSE06 was mostly nearer where PBE0 gave under 5 eV, which averaged 0.5 too wide. PBE0 was nearer above. Beyond 6.5 eV both fell short. The DFT code gives the levels and the moments, and our own scripts find the band edges among them."}, "notes": ["The DFT code calculated the crystal as relaxed in r²SCAN, with no atom moved, in r²SCAN0, which has 25% exact exchange at every range, with the rest of exchange and correlation from r²SCAN."], "values": {"band_gap_by_r²SCAN0_in_eV": 4.92}, "structure": {"cell": {"a": 5.835, "b": 7.374, "c": 8.109, "alpha": 105.35, "beta": 94.36, "gamma": 112.66}, "sites": [["Ba", "1a", 0.0008, 0.0003, 0.0003], ["Pd", "1a", 0.2191, 0.9977, 0.4747], ["I", "1a", 0.3011, 0.6928, 0.6898], ["I", "1a", 0.3075, 0.6432, 0.1739], ["I", "1a", 0.6111, 0.3441, 0.848], ["I", "1a", 0.6823, 0.308, 0.3425], ["O", "1a", 0.0326, 0.3955, 0.0943], ["O", "1a", 0.0801, 0.7809, 0.5928], ["O", "1a", 0.111, 0.7894, 0.2356], ["O", "1a", 0.1692, 0.697, 0.8862], ["O", "1a", 0.2919, 0.2109, 0.7066], ["O", "1a", 0.3401, 0.2131, 0.3528], ["O", "1a", 0.424, 0.6436, 0.3865], ["O", "1a", 0.483, 0.3109, 0.0417], ["O", "1a", 0.5765, 0.9396, 0.774], ["O", "1a", 0.6306, 0.6018, 0.8781], ["O", "1a", 0.688, 0.0639, 0.2283], ["O", "1a", 0.8121, 0.3393, 0.5637]], "relaxed_in": "r²SCAN", "starting_structure": "a measured one from the Crystallography Open Database"}, "notes_on_the_results": {"notes": ["Band gap (r²SCAN0): 4.92 eV, indirect, from the zone-boundary point k = (0, 0, 0.5) to the zone-boundary point k = (0.5, 0, −0.5). The least direct gap is 4.97 eV, at the zone-boundary point k = (0.5, 0, −0.5). r²SCAN's own gap is 2.35 eV, and its least direct gap is 2.41 eV. Here k is in the reciprocal axes of the conventional cell."]}, "run_times": {"this_calculation": ["r²SCAN0 single point with band energies (18 atoms, 36 k-points, bands at 7 k-points): 58 s on 16 vCPUs (AMD EPYC)."]}}